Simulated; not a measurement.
{"formula": "Mn2GeI6", "space_group": "P-31m", "property": "band gap", "method": {"name": "HSE06, without phonons or spin–orbit coupling, but for the values that name the coupling", "program": "dft", "known_error": "We have no test on such magnets, and in our tests on 44 magnetic insulators of 3d metals HSE06 missed the measured gap by 0.7 eV on average."}, "notes": ["Whether the gap is direct is judged in the zone of the magnetic cell, which is twice as large as the crystal's primitive cell and folds its bands.", "Excitations within a partly filled d shell can absorb light far below this gap.", "That is with the moments along c, and is only an estimate, since a magnet's band edges may be other states in the two methods.", "The remaining notes are on the crystal's structure and ground state.", "r²SCAN+U+rVV10 can choose the wrong magnetic order, or give one to a crystal that really has none."], "caution": "The crystal's structure or ground state is in some doubt; see the notes after the results.", "values": {"band_gap_eV": 3.34, "gap_type": "indirect", "least_direct_gap_eV": 3.55, "band_gap_with_spin_orbit_eV": 3.24, "sizes_of_the_largest_moments_within_atomic_spheres_μB": {"Mn": 4.63}}, "structure": {"cell": {"a": 7.235, "c": 6.856}, "sites": [["Mn", "2c", "1/3", "2/3", 0], ["Ge", "1a", 0, 0, 0], ["I", "6k", 0.3408, 0, 0.246]], "relaxed_in": "r²SCAN+U+rVV10 (U = 1.7 eV on Mn)", "starting_structure": "a calculated one from the Alexandria database"}, "ground_state": {"method": "r²SCAN+U+rVV10", "program": "dft", "energy_above_hull_meV_per_atom": 0, "band_gap_eV": 2.86, "band_gap_with_spin_orbit_eV": 2.76, "magnetic_order": "antiferromagnetic"}, "notes_on_the_results": {"notes": ["The gap with spin–orbit coupling is HSE06's, less the 0.10 eV that the coupling takes from the gap in r²SCAN+U+rVV10 on this structure.", "The remaining notes are on the crystal's structure and ground state.", "The ground state's band edges weren't searched for again with spin–orbit coupling, so its gap with that may be too wide."]}, "run_times": {"this_property": ["HSE06 single point with band energies (18 atoms, 18 k-points, bands at 3 k-points, spin-polarised): 62 s on 32 vCPUs (AMD EPYC).", "PBEsol+U single point (18 atoms, 2×2×2 k-mesh, spin-polarised): 9 s on 4 vCPUs (Intel Xeon 6975P-C).", "HSE06 single point (18 atoms, 18 k-points, spin-polarised): 38 s on 16 vCPUs (AMD EPYC).", "Together these used 44 vCPU-minutes."]}}